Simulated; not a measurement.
{"what": "One He atom of 8 eV hits bare W(100), along the normal, as an ion from a plasma would", "aimed_at": "point 21 of an evenly scattered sequence", "series": "Other records change one of the energy, the projectile, the angle, the aim and the surface.", "method": "Born–Oppenheimer dynamics on r²SCAN forces from plane-wave PAW DFT in VASP, at a cutoff of 400 eV, with the PAW files W_sv_GW and He_GW, one k-point off Γ, Gaussian smearing of 0.2 eV and no dipole correction. Our script moved the atoms by velocity Verlet, with a varying time step. The slab was relaxed in r²SCAN, to forces of 0.04 eV/Å, and starts at rest, with no thermal or zero-point motion. The He arrives as a neutral atom with 8 eV far from the surface, and stands for an ion that has been neutralised on its way in. The atoms at the slab's back are on weak springs, with friction and a mass of at least 16 daltons, so that they take up the shock as a deep solid would. Atoms over 3.6 Å to the side of the first contact have a weaker friction, which takes up what would have spread sideways, unless the projectile has touched them or they're off their sites. Spin-polarised states are tried as atoms come loose, but only for H and for those with two or more unpaired electrons when free, and not always for fast ones, which can be taken out from 1 Å beyond a bond's length. If a trial's state is lower, and the atom or group that gains the moment is loose, that gets the difference back as motion, having been pulled back by too high a state. Otherwise the difference is lost. Whatever comes clear of the slab is taken out of the cell, and its energy is corrected for the rest of its way by calculating it and the slab apart. The run ends 60 fs after the last atom had 1 eV or was on its way out, or at a limit of time or steps. It goes on for up to 510 fs after the hardest collision while a halogen, or a projectile heavier than He, is driven in and most of the energy is potential, since it may then rebound. If a bond has changed, an atom other than H is over 2 Å from its place, or the slab has gained or lost an atom, it's then relaxed with its back held, which is a sudden quench.", "surface": "The slab was cut from the bulk crystal, with 7 atomic layers. The lowest 2 are held at the bulk's places. The cell is narrower than the usual one, in which the electrons converged too slowly. That should matter little, since He of this energy hardly moves W. For this impact it was thickened by 1.6 Å of its crystal. The cell is W₆₄, over 80 Å², and 11.1 Å thick. Here only 8 atoms count as its back, and the rest are free. In r²SCAN its top layer relaxed into the c(2×2) zigzag, with its atoms 0.28 Å to either side of their ideal places.", "known_errors": "This is one trajectory, and no yield or mean. The first collision changes smoothly with the aim and the energy, but what leaves and what damage stays can change wholly with a shift of a few tenths of an Å, as a real surface's vibrations would bring. The surface is undamaged, where one under a plasma is soon disordered. The electrons stay in their ground state, so an ion's neutralisation energy and any heating of the electrons are left out. The usual cells' sizes and frictions were tested with the learned potential NEP89 and a ZBL repulsion, on 780 impacts of Ar at 25 to 75 eV on 13 surfaces, against cells of about 800 to 1,500 atoms, which for the amorphous ones were wider but no deeper. The projectile's fate was the same in 97%, and the energy that it kept differed by a mean 0.4% of the impact's. Where either cell lost an atom off its top, both lost as many in about 70%. The counts of broken bonds differed by 28% of their mean. In r²SCAN this method passed our check against measured scattering and trapping of noble gases on Pt and W, which doesn't test damage or sputtering. For Xe of 4 to 14 eV on Pt(111), the 89 of 96 trajectories that left at the measured angles lost a mean 47% of their energy, against 53% measured at 800 K (Rettner, Barker and Bethune, Phys. Rev. Lett. 67, 2183 (1991), read off a later replot). Their mean error was 11% of the loss, and 34% of its larger changes, of which 94% had the right sign. That met the mark that we had set beforehand. Of He atoms of 8, 15 and 25 eV on W(100), in a narrower cell of 64 atoms with the c(2×2) reconstruction, 0 of 32, 4 of 32, 9 of 32 weren't reflected, which a thin slab and a short run overstate, against 1%, 6%, 20% measured (van Gorkum and Kornelsen, Radiat. Eff. 52, 25 (1980)). That met the mark that we had set beforehand.", "depths": "Depths count down from the host's top, which is the highest atom of its own elements in the slab at rest, outside any loose molecule, and are negative above that. Bonds are judged by distance.", "first_atoms_near_the_line_of_flight_in_r²SCAN": [{"atom": "W", "depth_Å": 0.0, "off_the_line_by_Å": 0.7, "bonded_to": "9 W", "its_shortest_bond_Å": 2.49, "Bader_charge_e": -0.11}, {"atom": "W", "depth_Å": 1.5, "off_the_line_by_Å": 1.57, "bonded_to": "13 W", "its_shortest_bond_Å": 2.49, "Bader_charge_e": 0.07}, {"atom": "W", "depth_Å": 3.1, "off_the_line_by_Å": 0.66, "bonded_to": "14 W", "its_shortest_bond_Å": 2.71, "Bader_charge_e": 0.02}, {"atom": "W", "depth_Å": 4.66, "off_the_line_by_Å": 1.57, "bonded_to": "14 W", "its_shortest_bond_Å": 2.72, "Bader_charge_e": 0.03}], "outcome_in_r²SCAN": "The He is reflected, and keeps 7.65 eV (95.6% of its energy). Nothing else leaves within 114 fs. No bond is left broken or new.", "the_trajectory_in_r²SCAN": {"fs": 114, "steps": 88, "the_projectile's_greatest_depth_Å": -0.98, "its_closest_approaches_Å": {"W": 1.29}, "what_came_clear": [{"what": "He", "through": "the top", "clear_after_fs": 51, "kinetic_energy_far_away_eV": 7.65, "degrees_from_the_normal": 60, "turned_by_degrees": 120, "cost_of_the_rest_of_its_way_when_taken_out_eV": -0.01}], "greatest_kinetic_energy_of_one_of_the_slab's_atoms_eV": {"W": {"in_the_trajectory": 0.34, "from_a_head-on_collision_of_two_free_atoms": 0.67}}, "where_the_energy_is_at_the_end_eV": {"the_motion_of_all_that_left": 7.65, "the_motion_of_all_that_stayed": 0.12, "potential_energy": 0.23, "taken_up_by_friction": 0.01, "lost_by_the_total's_error": -0.03}, "some_steps": {"columns": ["fs", "the projectile's depth, Å", "its kinetic energy, eV", "its nearest atom, Å", "the slab's kinetic energy, eV", "the potential energy, eV"], "rows": [[0.7, -3.42, 7.97, "W 3.49", 0.0, 0.03], [4.0, -2.77, 7.91, "W 2.86", 0.0, 0.1], [7.3, -2.12, 7.74, "W 2.24", 0.0, 0.26], [10.7, -1.47, 6.7, "W 1.63", 0.0, 1.28], [13.8, -1.03, 2.02, "W 1.29", 0.07, 5.99], [15.9, -0.98, 3.9, "W 1.40", 0.24, 3.87], [19.9, -1.16, 6.47, "W 2.02", 0.34, 1.22], [23.6, -1.4, 6.72, "W 2.35", 0.34, 0.97], [30.6, -1.96, 7.33, "W 2.52", 0.32, 0.39], [37.5, -2.58, 7.51, "W 3.28", 0.27, 0.26], [44.3, -3.22, 7.61, "W 3.61", 0.21, 0.21], [51.1, -3.86, 7.64, "W 3.93", 0.17, 0.22], [96.1, null, null, null, 0.13, 0.23]]}}, "the_hardest_collision": {"about": "The step with the greatest force on the projectile, before anything had left. Its potential energy counts from the slab at rest and the projectile far away, and is a single point in each method on r²SCAN's structures. ", "fs": 13.8, "depth_Å": -1.03, "nearest_atom": "W", "distance_Å": 1.29, "r²SCAN_force_eV_per_Å": 27.0, "the_projectile's_kinetic_energy_eV": 2.02, "potential_energy_eV": {"r²SCAN": 5.99, "r²SCAN+rVV10": 5.95, "PBEsol": 5.68, "RPBE": 6.33}, "the_methods'_spread": "0.65 eV, which is 8% of the impact's energy"}, "starting_structure": {"about": "36 atoms at and beneath the first contact, relaxed in r²SCAN. All places are in Cartesian Å, with x and y from the aim, and z from the host's top. The line of flight crosses x = y = 0 at z = 2.00.", "cell": [[0.0, 8.942, 0.0], [-8.942, -4.471, 0.0], [0.0, 0.0, 25.1]], "atoms": ["W -0.66 -0.25 0.00", "W 1.55 -1.93 0.00", "W 1.55 2.55 0.00", "W -2.92 -1.92 0.00", "W 3.81 -0.25 0.00", "W -2.92 2.55 0.00", "W -0.66 4.22 0.00", "W -5.13 -0.24 0.00", "W 1.56 0.07 -1.50", "W -0.67 2.23 -1.50", "W -0.67 -2.24 -1.50", "W -2.91 0.07 -1.50", "W 3.80 2.23 -1.50", "W 3.80 -2.24 -1.50", "W 1.56 -4.40 -1.50", "W -2.91 -4.40 -1.50", "W -0.66 0.02 -3.10", "W 1.57 -2.19 -3.10", "W 1.57 2.28 -3.10", "W -2.90 -2.18 -3.10", "W -2.90 2.29 -3.10", "W 3.81 0.02 -3.10", "W -0.66 -4.45 -3.10", "W -5.14 0.02 -3.10", "W 1.57 0.04 -4.66", "W -0.66 -2.20 -4.66", "W -0.66 2.27 -4.66", "W -2.90 0.04 -4.66", "W 3.81 -2.20 -4.66", "W 3.81 2.27 -4.66", "W 1.57 -4.43 -4.66", "W -2.90 -4.43 -4.66", "W -0.66 0.04 -6.27", "W 1.58 -2.19 -6.27", "W 1.58 2.28 -6.27", "W -2.89 -2.19 -6.27"]}, "run_times": ["r²SCAN relaxation in VASP, 3 runs (64 atoms): 2,251 to 3,655 s each on 32 vCPUs (AMD EPYC).", "single points of a free atom or molecule in VASP, in several spin states (r²SCAN) (1 atoms): 33 s on 16 vCPUs (AMD EPYC).", "a leg of a r²SCAN trajectory in VASP (65 atoms): 8,190 s on 32 vCPUs (AMD EPYC).", "single points in VASP (r²SCAN, r²SCAN+rVV10, PBEsol, RPBE), 2 runs (64 to 65 atoms): 1,292 to 1,531 s each on 32 vCPUs (AMD EPYC, Intel Xeon).", "single points of a free atom or molecule in VASP, in several spin states (r²SCAN, r²SCAN+rVV10, PBEsol, RPBE) (1 atoms): 79 s on 16 vCPUs (AMD EPYC).", "r²SCAN single point in VASP, with Bader's charges by critic2 (64 atoms): 726 s on 32 vCPUs (Intel Xeon)."]}